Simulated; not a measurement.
{"material": "amorphous SiO₂/largely crystalline HfO₂ with an oxide layer of 50% Al and 50% Bi", "family": "dipole layers between amorphous silica and largely crystalline hafnia", "design": {"dopant": "Bi", "codopant": "Al", "share": 50}, "added_cations_1e14_per_cm2": {"Al": 3.63, "Bi": 3.63}, "method": "Learned potentials made this structure. NEP89 quenched the two films, and PET-MAD relaxed them, and then, with every mass set to 25 u, melted the middle of the stack at 5000 K, held it at 3200 K for 4.5 ps, cooled it to 1400 K in 9 ps and then to 100 K, and relaxed it. r²SCAN at 500 eV (PAW, Γ point, dipole correction) then relaxed it for up to 12 steps, towards 0.12 eV/Å. Atoms tagged 0 stayed where the potentials put them, and those tagged 2 moved as one body. The undoped stacks' and crystalline oxides' values were calculated beforehand in the DFT code, with the same PAW files. A threshold shift is the vacuum step of a blank, which is the same stack with a layer of HfO₂, less this stack's.", "check_against_measurements": "This method missed its check: for six elements, differences between mean shifts were 0.32 V off, where 0.25 was allowed and predicting no change gives 0.44. That supports a large change's direction, and not its size. The other quantities are unchecked. Measured with Al alone, in other stacks: +40 mV for each 10¹⁴/cm² (Suarez-Segovia et al., IEEE Electron Device Letters), and +0.12 V for 0.56 nm of its oxide (Zheng et al., IEEE Transactions on Electron Devices, 2022). No measured shift was compared for Bi.", "limits": "There is no silicon channel, gate metal or fixed charge, and the layer was put at the interface by hand. The potentials have no explicit long-range electrostatics. PET-MAD's energies favour large dipoles more than r²SCAN's do, so it probably exaggerates differences between layers. The slab's free faces can set its gap. The melt's height is fixed by an assumed volume for each oxide, which the added thickness mostly repeats.", "note": "This is one small glass. Its step scatters from glass to glass by 0.6 to 1.2 V, depending on the layer, so only the mean of many is a prediction. A state's shares are as the DFT code divides it among the atoms, and another division would give other shares.", "zero_of_the_shifts": "The blank only adds HfO₂ to HfO₂, which should shift nothing, yet its vacuum step lies 0.26 ± 0.05 V from that of the stack with no layer, for an unknown cause. So the zero of these shifts is unsure by about that much, and those from the blank were mostly more negative than the measured ones.", "threshold_shift_of_all_cells_V": {"mean": -0.333, "standard_error": 0.073, "cells": 126, "mean_from_the_stack_with_no_layer": -0.07}, "r2SCAN": {"vacuum_step_hafnia_less_silica_eV": -2.67, "slab_gap_eV": 3.465, "highest_filled_state_shares": {"O": 0.95, "Si": 0.03, "Hf": 0.0, "Al": 0.01, "Bi": 0.0}, "lowest_empty_state_shares": {"O": 0.39, "Si": 0.0, "Hf": 0.61, "Al": 0.0, "Bi": 0.0}, "threshold_shift_V": 1.301, "largest_force_left_eV_per_angstrom": 0.095, "dopants": {"Al": {"effective_coordination_number": 4.12, "oxygen_bond_angstrom": 1.773, "share_of_its_oxygens_on_Si": 0.56, "share_of_its_oxygens_on_Hf": 0.5}, "Bi": {"effective_coordination_number": 3.4, "oxygen_bond_angstrom": 2.172, "share_of_its_oxygens_on_Si": 0.13, "share_of_its_oxygens_on_Hf": 0.8}}, "Si_O_Si_bridges": 43, "oxygens_on_one_Si": 11, "O_O_bonds": 0}, "structure_from_the_learned_potentials": {"cell_angstrom": [10.5, 10.5, 29.0], "elements": "O O Si O O O O Si Si O O Si O O O Si O O Si Si Si O O Si O O O Si O O Si Si O O O O O Si Si O O O Si Si O O Si O O Si O O O O O O O O O Si O Si Si O O O O Si Si O O Si Hf O O O Hf Hf O O O Hf O Hf O Hf Hf O O Hf Hf O O O O Hf O O O O Hf Hf O Hf Hf O O O O O O O O O Hf Hf Hf Hf O O O O O Hf O O Hf O O O O Hf O O O Hf Hf O O O Hf O O O O Al Al Al Bi Bi O Bi O O Al O O O O O Bi O O O", "tags": "10001011101011000110110111110011001110110101000100010101111001010000100011221212111121222222212221121212211211221112122212211111111212221122122111111111111111111111", "positions_angstrom": [[0.056, 3.308, 11.034], [0.514, 7.755, 7.971], [7.578, 5.099, 6.009], [5.448, 2.96, 7.363], [10.145, 0.881, 11.871], [6.96, 9.418, 5.792], [0.499, 9.618, 13.737], [5.311, 2.849, 13.199], [2.722, 0.501, 9.462], [1.35, 4.02, 5.425], [2.017, 1.813, 12.296], [0.034, 3.964, 6.409], [1.352, 1.288, 9.845], [2.996, 9.95, 13.302], [3.249, 5.728, 5.655], [6.077, 6.374, 8.263], [7.47, 6.648, 5.435], [9.871, 5.949, 9.668], [0.745, 1.899, 11.237], [3.808, 7.034, 6.419], [6.455, 3.3, 10.318], [6.161, 2.862, 11.833], [5.039, 7.69, 5.59], [7.57, 9.016, 11.522], [3.43, 6.36, 11.659], [7.522, 7.294, 14.38], [7.424, 2.201, 9.654], [7.308, 6.064, 10.994], [6.71, 7.757, 7.696], [0.316, 5.029, 7.601], [7.848, 0.728, 9.2], [3.259, 0.75, 12.368], [4.504, 6.445, 7.793], [2.979, 3.756, 7.496], [4.492, 1.436, 13.145], [3.485, 0.156, 10.866], [0.836, 5.737, 12.023], [4.164, 3.02, 8.32], [1.841, 8.826, 13.257], [8.757, 9.319, 12.575], [4.05, 3.232, 5.172], [1.879, 6.357, 9.606], [5.555, 2.891, 5.757], [9.751, 10.46, 13.122], [9.461, 0.794, 8.603], [3.743, 1.508, 8.729], [9.966, 0.881, 7.074], [7.59, 10.196, 10.432], [0.534, 10.145, 6.761], [2.902, 4.169, 5.905], [2.411, 9.718, 8.5], [7.491, 4.538, 10.388], [6.595, 4.036, 5.245], [7.936, 7.596, 10.893], [0.008, 2.388, 6.797], [2.108, 7.734, 14.413], [4.823, 6.861, 14.128], [6.099, 6.38, 9.848], [1.619, 8.188, 11.776], [0.559, 6.25, 8.612], [9.084, 4.483, 5.844], [6.259, 7.409, 13.449], [1.488, 8.949, 7.415], [4.962, 3.61, 9.654], [8.576, 0.774, 6.264], [6.12, 1.372, 5.582], [6.996, 5.216, 7.545], [7.029, 0.372, 6.518], [1.93, 6.638, 11.229], [2.605, 8.134, 6.529], [6.599, 0.377, 8.142], [6.583, 7.89, 6.072], [1.535, 2.038, 18.319], [6.72, 1.988, 16.913], [6.547, 5.566, 23.82], [1.628, 0.318, 22.014], [4.146, 3.749, 19.724], [2.739, 9.065, 22.295], [3.086, 0.75, 17.899], [9.405, 3.816, 21.815], [2.839, 3.71, 18.203], [8.686, 0.897, 16.254], [0.726, 7.498, 18.451], [3.432, 7.069, 15.724], [4.105, 2.068, 23.784], [9.552, 0.461, 19.788], [0.153, 0.314, 23.401], [4.158, 0.318, 21.82], [9.354, 2.067, 23.775], [2.742, 2.067, 22.304], [7.989, 5.565, 22.292], [9.352, 5.57, 23.771], [6.549, 9.061, 23.82], [6.068, 7.604, 18.65], [1.296, 2.066, 23.828], [5.404, 0.312, 23.405], [4.156, 3.815, 21.82], [9.371, 9.451, 17.009], [9.524, 5.457, 15.207], [6.875, 3.813, 22.013], [4.324, 7.196, 19.591], [5.402, 7.313, 23.398], [0.792, 10.32, 19.092], [5.403, 3.814, 23.405], [7.991, 2.065, 22.297], [8.244, 5.63, 20.161], [2.966, 5.594, 20.13], [1.626, 3.816, 22.014], [5.443, 2.202, 19.434], [0.238, 1.292, 16.917], [9.403, 7.314, 21.808], [6.875, 0.314, 22.01], [8.179, 2.104, 20.25], [3.43, 6.806, 17.868], [1.732, 5.583, 18.235], [0.15, 3.815, 23.403], [7.003, 5.675, 18.275], [2.739, 5.567, 22.298], [1.295, 5.568, 23.822], [9.407, 0.319, 21.813], [0.189, 2.212, 19.819], [4.153, 7.313, 21.814], [6.548, 2.062, 23.824], [4.142, 0.378, 19.569], [7.891, 3.773, 18.453], [5.616, 10.187, 18.387], [7.457, 9.052, 17.984], [2.912, 2.021, 20.19], [8.122, 0.609, 18.373], [3.445, 9.015, 20.064], [9.08, 0.716, 14.349], [0.15, 7.315, 23.395], [8.564, 9.052, 19.993], [1.622, 7.316, 22.003], [4.106, 9.063, 23.77], [7.989, 9.064, 22.29], [9.502, 3.869, 19.662], [6.442, 4.963, 16.562], [6.873, 7.315, 22.003], [1.297, 9.062, 23.82], [9.629, 7.158, 19.669], [9.354, 9.066, 23.765], [4.104, 5.568, 23.775], [8.677, 5.581, 12.124], [4.265, 4.076, 13.257], [7.077, 2.131, 18.697], [4.5, 5.655, 12.715], [7.035, 3.449, 15.9], [0.942, 9.342, 17.225], [9.519, 6.852, 13.686], [8.444, 7.143, 18.036], [0.196, 3.849, 15.559], [8.772, 2.951, 15.878], [5.44, 5.273, 19.499], [10.027, 4.958, 11.095], [0.263, 5.455, 19.811], [4.124, 8.798, 16.192], [1.92, 5.697, 16.232], [0.317, 3.93, 17.793], [6.276, 2.888, 14.456], [5.05, 0.212, 16.276], [6.246, 8.759, 12.508], [7.052, 9.884, 16.18], [6.207, 6.128, 12.329]]}, "structure_after_r2SCAN": {"cell_angstrom": [10.5, 10.5, 29.0], "elements": "O O Si O O O O Si Si O O Si O O O Si O O Si Si Si O O Si O O O Si O O Si Si O O O O O Si Si O O O Si Si O O Si O O Si O O O O O O O O O Si O Si Si O O O O Si Si O O Si Hf O O O Hf Hf O O O Hf O Hf O Hf Hf O O Hf Hf O O O O Hf O O O O Hf Hf O Hf Hf O O O O O O O O O Hf Hf Hf Hf O O O O O Hf O O Hf O O O O Hf O O O Hf Hf O O O Hf O O O O Al Al Al Bi Bi O Bi O O Al O O O O O Bi O O O", "tags": "10001011101011000110110111110011001110110101000100010101111001010000100011221212111121222222212221121212211211221112122212211111111212221122122111111111111111111111", "positions_angstrom": [[0.092, 3.296, 11.037], [0.514, 7.755, 7.971], [7.578, 5.099, 6.009], [5.448, 2.96, 7.363], [10.158, 0.821, 11.738], [6.96, 9.418, 5.792], [0.5, 9.553, 13.597], [5.36, 2.813, 13.192], [2.74, 0.492, 9.448], [1.35, 4.02, 5.425], [2.014, 1.778, 12.284], [0.034, 3.964, 6.409], [1.38, 1.297, 9.807], [3.014, 9.94, 13.276], [3.249, 5.728, 5.655], [6.077, 6.374, 8.263], [7.47, 6.648, 5.435], [9.878, 5.953, 9.679], [0.767, 1.878, 11.194], [3.808, 7.034, 6.419], [6.462, 3.284, 10.293], [6.175, 2.854, 11.814], [5.039, 7.69, 5.59], [7.549, 9.012, 11.504], [3.464, 6.238, 11.605], [7.52, 7.286, 14.329], [7.43, 2.173, 9.66], [7.35, 6.032, 10.974], [6.71, 7.757, 7.696], [0.316, 5.029, 7.601], [7.855, 0.713, 9.181], [3.277, 0.739, 12.347], [4.504, 6.445, 7.793], [2.979, 3.756, 7.496], [4.508, 1.419, 13.139], [3.504, 0.146, 10.852], [0.86, 5.736, 12.009], [4.164, 3.02, 8.32], [1.878, 8.805, 13.176], [8.649, 9.402, 12.621], [4.05, 3.232, 5.172], [1.893, 6.317, 9.578], [5.555, 2.891, 5.757], [9.78, 10.463, 13.032], [9.461, 0.794, 8.603], [3.743, 1.508, 8.729], [9.966, 0.881, 7.074], [7.6, 10.147, 10.383], [0.534, 10.145, 6.761], [2.902, 4.169, 5.905], [2.411, 9.718, 8.5], [7.496, 4.517, 10.353], [6.595, 4.036, 5.245], [7.996, 7.569, 10.975], [0.008, 2.388, 6.797], [2.138, 7.735, 14.356], [4.84, 6.839, 14.053], [6.147, 6.406, 9.847], [1.72, 8.152, 11.702], [0.559, 6.25, 8.612], [9.084, 4.483, 5.844], [6.27, 7.382, 13.381], [1.488, 8.949, 7.415], [4.962, 3.61, 9.656], [8.576, 0.774, 6.264], [6.12, 1.372, 5.582], [6.996, 5.216, 7.545], [7.029, 0.372, 6.518], [1.977, 6.589, 11.191], [2.605, 8.134, 6.529], [6.599, 0.377, 8.142], [6.583, 7.89, 6.072], [1.764, 2.109, 18.197], [6.938, 2.042, 16.84], [6.85, 5.634, 23.697], [1.931, 0.386, 21.891], [4.398, 3.808, 19.601], [3.042, 9.133, 22.173], [3.344, 0.841, 17.759], [9.708, 3.884, 21.692], [3.065, 3.79, 18.105], [8.89, 1.004, 16.157], [0.955, 7.594, 18.342], [3.527, 7.14, 15.628], [4.408, 2.136, 23.661], [9.807, 0.529, 19.661], [0.456, 0.382, 23.278], [4.461, 0.386, 21.697], [9.656, 2.135, 23.652], [3.045, 2.136, 22.182], [8.292, 5.633, 22.169], [9.655, 5.638, 23.648], [6.852, 9.129, 23.697], [6.287, 7.662, 18.499], [1.599, 2.134, 23.705], [5.707, 0.38, 23.282], [4.458, 3.883, 21.698], [9.589, 9.54, 16.906], [9.688, 5.618, 15.199], [7.177, 3.881, 21.89], [4.565, 7.26, 19.454], [5.705, 7.381, 23.275], [1.062, 10.422, 18.962], [5.706, 3.882, 23.283], [8.294, 2.133, 22.174], [8.492, 5.701, 20.035], [3.224, 5.656, 20.023], [1.928, 3.884, 21.891], [5.694, 2.259, 19.35], [0.443, 1.373, 16.825], [9.706, 7.382, 21.686], [7.178, 0.382, 21.887], [8.448, 2.175, 20.132], [3.616, 6.894, 17.762], [1.954, 5.643, 18.168], [0.453, 3.884, 23.28], [7.233, 5.734, 18.132], [3.042, 5.635, 22.175], [1.598, 5.636, 23.699], [9.71, 0.387, 21.69], [0.439, 2.282, 19.709], [4.456, 7.381, 21.691], [6.851, 2.13, 23.701], [4.384, 0.444, 19.435], [8.116, 3.838, 18.352], [5.835, 10.233, 18.27], [7.677, 9.121, 17.851], [3.166, 2.087, 20.072], [8.339, 0.67, 18.287], [3.702, 9.082, 19.959], [9.271, 0.822, 14.268], [0.453, 7.383, 23.272], [8.825, 9.117, 19.883], [1.925, 7.384, 21.88], [4.408, 9.131, 23.647], [8.292, 9.132, 22.167], [9.753, 3.94, 19.528], [6.623, 4.995, 16.45], [7.176, 7.383, 21.88], [1.6, 9.13, 23.697], [9.853, 7.237, 19.534], [9.657, 9.134, 23.642], [4.406, 5.636, 23.652], [8.699, 5.512, 12.114], [4.328, 4.044, 13.322], [7.316, 2.198, 18.602], [4.541, 5.589, 12.68], [7.195, 3.477, 15.79], [1.156, 9.414, 17.099], [9.519, 6.9, 13.58], [8.671, 7.207, 17.903], [0.371, 4.003, 15.457], [8.948, 3.049, 15.749], [5.675, 5.338, 19.355], [10.059, 4.938, 11.082], [0.501, 5.541, 19.705], [4.275, 8.872, 16.037], [2.067, 5.724, 16.165], [0.524, 3.993, 17.706], [6.366, 2.805, 14.425], [5.239, 0.268, 16.139], [6.194, 8.721, 12.438], [7.265, 9.95, 16.065], [6.238, 6.074, 12.301]]}, "run_times": ["melt and quench of 2 cells with the learned potential PET-MAD, 64 runs (164 atoms): 3,528 to 5,524 s each on 4 vCPUs (AMD EPYC).", "r²SCAN relaxation, 128 runs (164 atoms): 132 to 892 s each on 16 vCPUs (AMD EPYC, Intel Xeon).", "HSE06 single point, 4 runs (164 atoms): 434 to 742 s each on 16 vCPUs (AMD EPYC, Intel Xeon)."]}